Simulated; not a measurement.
{"formula": "AuZn13", "space_group": "C2/m", "property": "orbital make-up of the electronic states", "method": {"name": "r²SCAN, with Löwdin's projections of the states", "program": "our DFT code", "known_error": "In our tests on 61 crystals, our DFT code and VASP agreed within 0.05 eV on a centre and 1 point on a share nine times in ten, but another choice of orbitals often changes a share by 10 to 60% of itself, and typically moves a centre by 0.1 eV, or by 0.3 for an early metal's d and 0.7 for a metal's p."}, "notes": ["Our DFT code projects the states on free atoms' orbitals, made orthogonal by Löwdin's method, and our own script averages over energy, so counts and shares are approximate.", "A shell's centre is the mean energy of the middle 80% of its filled states, over all its element's atoms, and its marks are the means around their 10% and 90% points. Its count includes its share of the bonds, so a formally empty shell has one too.", "In our tests against measurement (in arXiv:1505.05245 and arXiv:2007.11150), r²SCAN put the d states of Zn and Cd 1.6 to 3.2 eV too high.", "Energies are from the Fermi level, and states are counted down to −12 eV, or −17 for Zn 3d. A shell may have gaps between its marks, so its centre is a mean and needn't be a level. Weight in a distant band can pull a mark far out, and the centre too.", "Densities of states are of both spins, and are converged to about 5%, except beside narrow peaks and in dips. Those at the Fermi level are averaged over about 0.1 eV, so beside a steep edge they take in its tail.", "These states are calculated without spin–orbit coupling, which would split Au 5d."], "caution": "Some of these results are doubtful; see the notes after them.", "structure": {"cell": {"a": 10.962, "b": 7.303, "c": 5.274, "beta": 101.9}, "sites": [["Au", "2a", 0, 0, 0], ["Zn", "2c", 0, 0, 0.5], ["Zn", "4i", 0.221, 0, 0.8296], ["Zn", "4i", 0.3968, 0, 0.5794], ["Zn", "8j", 0.0936, 0.3198, 0.8425], ["Zn", "8j", 0.1829, 0.1803, 0.3102]], "relaxed_in": "r²SCAN", "starting_structure": "a calculated one, made by putting other elements into a structure from the Materials Project or the Crystallography Open Database and relaxing it with the learned potential PET-OMat"}, "values": {"filled_shells": {"Au 5d": {"electrons_per_atom": 9.7, "centre_eV": -6.28, "lower_mark_eV": -8.5, "upper_mark_eV": -4.8}, "Zn 3d": {"electrons_per_atom": 10.0, "centre_eV": -8.2, "lower_mark_eV": -8.9, "upper_mark_eV": -7.6}}, "states_at_the_fermi_level_per_eV_per_atom": 0.21, "mean_states_per_eV_per_atom_in_ranges_from_the_fermi_level": {"−1.5 to 0 eV": 0.21, "−0.3 to 0 eV": 0.17, "0 to 0.3 eV": 0.23, "0 to 1.5 eV": 0.29}, "shares_at_the_fermi_level_percent": {"Zn 3d": 3, "Au 5d": 2, "the rest": 95}, "states_at_the_fermi_level_per_eV_per_atom_of_its_element": {"Au 5d": 0.06, "Zn 3d": 0.006}}, "ground_state": {"method": "r²SCAN", "program": "our DFT code", "energy_above_hull_meV_per_atom": 47, "magnetic_order": "none"}, "notes_on_the_results": {"notes": ["Within 1.5 eV of the Fermi level the density of states, per eV and atom and averaged over about 0.1 eV, is highest (0.34) at the upper end of that range. Within 1.5 eV of the Fermi level it is lowest (0.16) at −0.20 eV.", "The rest of the states lies in shells that aren't named, such as most elements' outer s, or in no orbital, as between the atoms. At the Fermi level it is so large that the named shells are a poor description. Most metals' empty p shells aren't projected on, so their neighbours' counts and shares take in part of that weight."]}, "run_times": {"this_property": ["Our DFT code, r²SCAN single point with density of states (14 atoms, 252 k-points, 1,573-point k-mesh for the density of states): 46 s on 16 vCPUs (AMD EPYC)."]}}